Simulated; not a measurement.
{"material": "amorphous Ge₃₅Sb₂₁S₃₁Te₁₃", "nominal_atomic_percent": {"Ge": 35.0, "S": 31.0, "Sb": 21.0, "Te": 13.0}, "how_its_cells_were_made": "A learned potential (a NEP) cooled 6 melts of about 100 atoms (starting temperature 1200 K) at 0.7 K/ps, under 0.3 GPa, and another, PET-MAD, annealed them. VASP, in r²SCAN+rVV10 without spin, then relaxed each glass's atoms and volume at 0 K. The melts were cooled under a load, which was chosen to bring six trial glasses near their measured densities. So fast a quench leaves more disorder than a real glass has, and the composition may really crystallise or unmix.", "cell": "Number 2 of 6. One cell's values scatter about the glass's.", "atoms_in_the_cell": {"Ge": 36, "S": 32, "Sb": 22, "Te": 13}, "structure": {"method": "A learned potential's quench, last relaxed in r²SCAN+rVV10 by our DFT code.", "cubic_cell_side_angstrom": 14.049, "positions_angstrom": {"Ge": [[6.2, 3.26, 5.35], [1.78, 3.04, 7.59], [6.46, 8.91, 12.49], [4.89, 4.22, 1.34], [12.69, 2.57, 5.02], [5.49, 6.97, 9.88], [7.0, 1.13, 11.76], [4.28, 11.18, 0.61], [9.26, 0.5, 8.84], [11.46, 0.94, 3.57], [3.13, 3.56, 12.25], [3.12, 0.47, 14.04], [0.53, 13.7, 5.76], [1.97, 9.41, 11.66], [2.75, 1.0, 2.55], [11.99, 6.52, 8.35], [13.44, 6.73, 10.42], [2.73, 13.34, 6.77], [5.68, 12.88, 9.24], [9.43, 8.78, 0.72], [12.85, 6.61, 4.84], [8.08, 4.68, 1.29], [3.54, 5.56, 7.5], [13.37, 4.45, 3.56], [3.36, 6.18, 0.52], [0.1, 12.85, 3.42], [8.31, 0.74, 1.91], [13.71, 9.7, 12.58], [3.52, 9.75, 4.69], [11.88, 2.01, 1.34], [8.87, 6.4, 11.74], [1.79, 4.61, 3.28], [3.46, 4.7, 5.09], [5.6, 0.27, 13.75], [0.17, 8.7, 4.25], [4.72, 2.26, 8.96]], "S": [[5.7, 9.37, 10.23], [4.97, 0.65, 10.7], [6.13, 12.15, 13.52], [13.66, 5.97, 6.9], [10.99, 0.99, 10.45], [6.64, 6.52, 12.18], [7.43, 2.97, 10.44], [2.01, 8.28, 5.51], [1.97, 1.65, 12.5], [12.77, 7.65, 12.39], [1.74, 6.52, 2.11], [0.79, 1.94, 5.57], [4.69, 7.7, 7.16], [7.7, 6.9, 8.83], [12.79, 4.08, 1.4], [2.51, 11.3, 7.8], [3.33, 3.87, 10.08], [12.72, 0.88, 13.58], [5.49, 5.34, 4.17], [6.11, 0.91, 1.83], [5.79, 4.5, 7.48], [2.62, 3.22, 1.67], [4.05, 2.49, 5.12], [13.29, 10.52, 0.59], [4.63, 8.45, 3.23], [5.11, 3.4, 13.22], [2.46, 12.37, 13.46], [13.41, 10.56, 5.34], [0.46, 0.8, 2.34], [2.68, 0.91, 8.41], [7.37, 8.04, 1.44], [2.03, 5.37, 12.91]], "Sb": [[2.79, 11.86, 10.91], [10.25, 7.28, 5.14], [3.81, 8.67, 13.47], [1.12, 9.39, 1.75], [2.53, 11.61, 2.99], [9.75, 3.89, 10.82], [8.89, 12.51, 5.05], [4.95, 13.27, 5.23], [0.08, 10.47, 7.69], [13.15, 13.19, 7.99], [5.35, 10.71, 6.43], [8.02, 9.34, 9.0], [6.41, 10.0, 2.57], [11.25, 12.2, 3.27], [0.36, 13.44, 10.65], [6.61, 6.56, 6.25], [8.99, 1.66, 4.33], [13.72, 2.45, 9.2], [7.8, 9.86, 5.09], [10.77, 13.82, 12.57], [11.49, 2.37, 7.42], [9.98, 4.71, 8.02]], "Te": [[9.57, 8.98, 11.35], [9.1, 12.35, 1.28], [10.11, 12.24, 7.55], [1.71, 7.72, 9.69], [10.08, 6.17, 0.09], [10.91, 8.8, 7.56], [6.62, 0.41, 7.19], [12.31, 11.5, 11.17], [13.2, 4.27, 11.25], [9.36, 2.43, 0.12], [9.4, 4.45, 3.65], [10.95, 8.94, 3.0], [8.06, 12.87, 10.68]]}}, "density": {"method": "The volume that VASP's r²SCAN+rVV10 gave after the learned potential's quench.", "known_error": "It was about 4% under the measured density in 32 chalcogenide glasses and films.", "g_per_cm3": 4.78}, "thermal_conductivity": {"method": "Calculated by the harmonic theory of Allen and Feldman, in r²SCAN+rVV10 without spin, by our plane-wave PAW DFT code. That relaxed the cell's atoms again at its volume, to 0.003 eV/Å, and found its force constants by perturbation theory, at 300 eV and Γ. They were interpolated to 4×4×4 wavevectors. The long-ranged forces of the Born charges are left out in this cell, where the filled and empty levels at that k-point, which may be a defect's, lie within 0.5 eV, and the levels there are smeared by 0.05 eV. A mode's diffusivity sums its couplings to the others by the heat flux, and we gave that sum's delta function a Gaussian's standard deviation of 0.43 meV, which is four spacings of the lower half of the modes. The modes have Bose–Einstein statistics, and the structure is frozen at every temperature. Anharmonicity, the long free paths of sound waves, any electrons' heat and a film's interfaces are left out.", "known_error": "It usually reads low, and it failed its check on changes. For about 35 chalcogenide glasses and films at room temperature, it gave a median of about 0.75 of the measured value, and 0.6 to 1.15 for eight in ten. Most bulk selenides read about 0.7, as did Ge₂Sb₂Te₅, the best-measured film, while one laboratory's films and two Te-rich glasses mostly read high. It followed the changes among bulk Ge–Ga–Se glasses, but among like tellurides it did worse than assuming none. Other temperatures are unchecked, and many such glasses soften or crystallise below 600 K.", "at_300_k_w_per_m_k": 0.184, "along_x_y_and_z_at_300_k_w_per_m_k": [0.172, 0.192, 0.188], "by_temperature_w_per_m_k": {"100 K": 0.164, "150 K": 0.175, "200 K": 0.18, "250 K": 0.182, "300 K": 0.184, "400 K": 0.185, "500 K": 0.186, "600 K": 0.186}}, "run_times": ["r²SCAN+rVV10 relaxation, perturbation theory and Allen–Feldman sums in our DFT code (103 atoms): 891 s on 16 vCPUs (AMD EPYC)."]}